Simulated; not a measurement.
{"formula": "Ce4NpS10", "space_group": "I4/m", "property": "effective masses", "method": {"name": "r²SCAN without spin–orbit coupling or phonons, as the bare bands' conductivity masses, averaged over each edge's carriers at 300 K", "program": "The DFT code and BoltzTraP2 26.3.1", "known_error": "Our tests don't cover masses that fail their checks, or that are from a gap under 0.1 eV."}, "notes": ["In reality an actinide's 5f bands are much changed by spin–orbit coupling and by correlation, which are left out, so the figures for any edge that is made of them are only a rough guide.", "The remaining notes are on the crystal's structure and ground state.", "r²SCAN leaves the 4f electron of trivalent Ce at the Fermi level, which can make an insulator a metal. A partly filled 4f shell has several states in r²SCAN, and a calculation can end in one that is up to 0.1 eV per atom above the lowest.", "A partly filled 5f shell has several states in r²SCAN, and a calculation can end in one that is up to 0.1 eV per atom above the lowest, with another gap and another ranking of the magnetic orders.", "The ground state's moments on neptunium are the spins alone, without the orbital moments that spin–orbit coupling brings. The real moments on neptunium, and their order, may be quite different, or they may vanish.", "r²SCAN puts the filled 5f levels of neptunium too high and the empty ones too low, so the real gap may be much wider than r²SCAN's.", "With spin–orbit coupling a gap in r²SCAN is usually too narrow, so it needn't be nearer the real one than the gap without.", "r²SCAN can choose the wrong magnetic order, or give one to a crystal that really has none."], "caution": "Some of these results are doubtful; see the notes after them.", "values": {"electron_mass_mₑ": null, "hole_mass_mₑ": null}, "structure": {"cell": {"a": 10.35, "c": 6.546}, "sites": [["Ce", "8h", 0.2003, 0.4001, 0], ["Np", "2a", 0, 0, 0], ["S", "4d", 0, 0.5, 0.25], ["S", "16i", 0.0995, 0.1982, 0.2476]], "relaxed_in": "r²SCAN", "starting_structure": "a calculated one from the Alexandria database"}, "ground_state": {"method": "r²SCAN", "program": "dft", "energy_above_hull_meV_per_atom": 46, "magnetic_order": "antiferromagnetic"}, "notes_on_the_results": {"notes": ["Carrier masses, by BoltzTraP2 on the DFT code's bands in r²SCAN without spin–orbit coupling, whose gap is 1.01 eV. They are averaged over the carriers in all of a band edge's valleys at 300 K, with one relaxation time, and over magnetic domains. The figures in these notes are only a guide, and aren't given as values.", "Electrons: 16.6 mₑ in the ab plane and 17.6 along c, with a harmonic mean of 16.9. Their density-of-states mass, with all bands and valleys, is 21.3 mₑ. At the edge's own wavevector, the next band of its spin lies 0.04 eV higher. Among the states within 0.1 eV of the edge, that vertical distance falls to zero.", "Holes: 9.21 mₑ in the ab plane and 5.10 along c, with a harmonic mean of 7.26. Their density-of-states mass, with all bands and valleys, is 14.1 mₑ. At the edge's own wavevector, the next band of its spin lies 0.07 eV lower. Among the states within 0.1 eV of the edge, that vertical distance falls to zero.", "The magnetic cell is twice as large as the crystal's primitive cell. That folds the bands, so the next band can be the same one, brought from another wavevector.", "The interpolation failed our checks on a uniform k-mesh of 84 points, so these masses are from one of 216, with any finer points near the band edges.", "These masses aren't settled, since they fail our usual checks: the electrons' interpolated slopes are too far from the calculated ones.", "The remaining notes are on the crystal's structure and ground state.", "Its Ce comes out tetravalent, with no moment, which is doubtful in a compound without N, O, F or Cl: in our tests Ce was trivalent in all 30 such compounds that had a gap and a measured structure, though most of their formulas ask for that. So the real crystal, if it exists, may have moments on Ce, and then a narrower gap or none, whatever the method's usual error."]}, "run_times": {"this_property": ["r²SCAN single point with band energies, 51 runs (30 atoms, 96 k-points, spin-polarised): from 4.0 min (bands at 43 k-points) to 21 min (bands at 159 k-points) on 16 vCPUs, summing to 9.4 h.", "BoltzTraP2, band interpolation and Boltzmann transport (30 atoms, 132 bands, 560 irreducible k-points): 29 s on 4 vCPUs (AMD EPYC).", "BoltzTraP2, band interpolation and Boltzmann transport (30 atoms, 132 bands, 2,247 irreducible k-points): 6.9 min on 32 vCPUs (AMD EPYC).", "Together these used 154 vCPU-hours."]}}